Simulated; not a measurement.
{"material": "amorphous Ge₁₁Se₅₂Te₃₇", "family": "selector and phase-change alloys", "design": {"base": "Se", "second": "Te", "second_percent": 37, "third": "Ge", "third_percent": 11, "fourth": null, "fourth_percent": 0}, "nominal_atomic_percent": {"Ge": 11.0, "Se": 52.0, "Te": 37.0}, "method": "One cell of this glass, which learned potentials quenched from the melt and DFT then relaxed. One cell's values scatter about the glass's. The melts were cooled under a load, which was chosen to bring six trial glasses near their measured densities. So fast a quench leaves more disorder than a real glass has, and the composition may really crystallise or unmix. VASP then calculated the cells in r²SCAN+rVV10 at one k-point, without spin. A cell counts as relaxed if no force is over 0.15 eV/Å. A learned potential proposes how the ions follow a strain or a field, and directions in which it slides are pinned. That can leave one cell's modulus a fifth too high. The moduli are Voigt's averages, an upper bound. Neighbours are counted within 0.4 Å of the sum of their covalent radii but not across four-membered rings, and their means are over the atoms. The mean bond length averages each kind of bond's median. The formation energy is from the elements' crystals and molecules, whose runs had their own cutoff and k-meshes, with no correction. The electrons' responses are plain r²SCAN's. The spectrum is of independent electrons on a finer mesh, with the empty bands raised by HSE06's shift. Tauc's line is fitted where α is 100,000 to 400,000 per cm. The index is at 1550 nm, from that spectrum alone. The index leaves out the defects' absorption, below the Tauc gap or under 0.25 eV in r²SCAN. A nearly gapless cell's index can be a fifth from the others'.", "check_against_measurements": {"summary": "Against measurements on chalcogenide films and glasses, this method's mean error, and its root-mean-square error in a change, were: density 3% low and 4% (32 cases, and 1 with no value); Young's modulus 14% low and 20% (32 cases); index 7% high and 11% (18 cases); dielectric constant κ 4% high and 24% (8 cases, and 2 with no value); Tauc gap 22% low and 29% (27 cases). Over amorphous materials of all sorts, they were 1% high and 2% for 50 bond lengths, and 1% high and 13% for 53 coordination numbers. Between like materials the Tauc gap did no better than predicting no change. There were too few cases to judge dielectric constant κ. No formation energy or thermal conductivity was compared.", "properties": {"density": {"bar": "met", "least_change_taken_as_resolved": "10%"}, "Young's modulus": {"bar": "missed, with an error in a change of 20%, against a bar of 13% and 44% for predicting no change", "least_change_taken_as_resolved": "22%"}, "refractive index": {"bar": "missed, with an error in a change of 11%, against a bar of 3.5% and 22% for predicting no change", "least_change_taken_as_resolved": "13%"}, "mean bond length": {"bar": "missed, with an error in a change of 2.7% among films, against a bar of 2% and 22% for predicting no change", "least_change_taken_as_resolved": "4%"}, "mean coordination number": {"bar": "missed, with an error in a change of 13% (15% among films), against a bar of 10% and 69% for predicting no change", "least_change_taken_as_resolved": "17%"}}, "failed": {"Tauc gap, between like materials": "an error in a change of 29%, against a bar of 9% and 24% for predicting no change"}}, "atoms_in_the_cell": {"Ge": 11, "Se": 52, "Te": 37}, "density_g_per_cm3": 4.838, "youngs_modulus_gpa": 16.264, "mean_coordination": 2.34, "mean_bond_length_angstrom": 2.54, "formation_energy_ev_per_atom": 0.007, "refractive_index": 3.406, "tauc_gap_ev": 0.901, "bulk_modulus_gpa": 12.648, "shear_modulus_gpa": 6.325, "electronic_dielectric_constant": 10.478, "hse06_gap_between_levels_at_gamma_ev": 1.018, "failures": [], "structure_from_the_learned_potential": {"cubic_cell_side_angstrom": 14.762, "positions_angstrom": {"Ge": [[4.23, 14.666, 13.052], [10.598, 3.44, 12.268], [5.933, 4.04, 2.525], [6.225, 1.194, 0.834], [3.315, 11.672, 13.152], [11.353, 4.427, 1.029], [0.786, 0.767, 11.813], [0.213, 12.007, 10.705], [11.888, 10.454, 9.953], [7.907, 3.42, 10.184], [1.052, 10.616, 2.912]], "Se": [[12.647, 12.445, 11.024], [5.55, 3.316, 10.024], [4.335, 12.954, 11.424], [13.651, 5.24, 1.233], [9.491, 14.017, 13.746], [12.104, 8.558, 11.342], [2.142, 5.154, 3.226], [0.011, 9.718, 4.884], [12.36, 3.648, 7.129], [2.855, 1.742, 12.454], [9.166, 4.483, 8.498], [8.597, 1.122, 9.942], [1.106, 10.948, 12.677], [6.475, 9.163, 10.783], [7.321, 13.993, 1.716], [14.339, 2.744, 11.149], [3.275, 9.654, 7.072], [11.948, 7.075, 5.343], [9.549, 10.642, 9.478], [13.905, 3.18, 3.664], [4.138, 10.66, 8.997], [14.477, 14.444, 13.608], [1.375, 5.915, 10.831], [13.713, 6.233, 13.858], [10.913, 3.823, 3.284], [4.046, 1.364, 1.642], [4.283, 13.352, 6.393], [8.472, 10.367, 0.588], [14.07, 4.815, 8.205], [9.861, 5.984, 0.146], [5.255, 2.64, 4.344], [9.101, 12.874, 10.116], [1.537, 2.842, 3.391], [0.66, 9.084, 1.14], [6.274, 1.061, 13.24], [6.61, 7.874, 8.796], [12.995, 10.221, 7.863], [4.603, 9.827, 13.77], [3.341, 3.879, 8.01], [7.713, 2.928, 1.412], [8.321, 4.058, 12.402], [0.077, 12.69, 2.263], [4.511, 6.473, 0.382], [11.928, 5.054, 11.2], [3.426, 13.372, 0.116], [3.334, 11.063, 3.277], [8.353, 8.827, 3.996], [10.76, 1.413, 10.981], [11.424, 2.545, 14.32], [1.088, 14.097, 9.936], [6.577, 6.066, 3.456], [4.132, 4.063, 0.931]], "Te": [[5.462, 8.793, 5.85], [0.599, 5.855, 5.152], [10.432, 10.588, 6.236], [9.934, 6.354, 4.005], [10.335, 6.487, 9.646], [9.11, 1.671, 5.183], [2.723, 7.805, 11.931], [0.61, 1.421, 0.547], [5.558, 0.762, 9.4], [5.839, 13.774, 3.987], [7.928, 12.254, 5.11], [10.178, 9.51, 13.068], [6.263, 11.695, 0.381], [0.643, 4.442, 12.825], [5.855, 12.449, 8.168], [0.554, 10.049, 9.051], [13.337, 10.609, 0.367], [1.668, 14.17, 3.754], [12.759, 14.251, 6.055], [4.882, 6.155, 12.68], [0.646, 13.495, 6.208], [3.709, 1.18, 7.251], [8.789, 8.043, 7.444], [7.479, 7.708, 12.58], [7.08, 3.357, 5.984], [10.001, 12.967, 2.902], [13.639, 7.835, 3.461], [11.943, 11.374, 4.064], [12.471, 1.292, 8.165], [4.064, 8.599, 3.495], [11.442, 8.257, 0.479], [13.134, 1.177, 2.203], [11.471, 13.085, 0.364], [1.162, 3.559, 6.829], [9.008, 14.257, 6.849], [8.007, 12.447, 12.443], [7.356, 8.156, 1.771]]}}, "structure_relaxed_by_dft": {"cubic_cell_side_angstrom": 14.895, "positions_angstrom": {"Ge": [[4.169, 14.722, 13.243], [10.471, 3.407, 12.528], [6.128, 4.035, 2.57], [6.243, 1.143, 0.807], [3.278, 11.727, 13.519], [11.478, 4.369, 1.007], [0.748, 0.886, 12.086], [0.408, 12.297, 10.934], [12.467, 10.548, 10.124], [7.679, 3.553, 10.443], [1.106, 10.642, 2.921]], "Se": [[12.955, 12.645, 11.121], [5.318, 3.618, 10.458], [4.308, 12.892, 11.705], [13.767, 5.14, 1.24], [10.038, 14.204, 13.758], [12.937, 8.713, 11.55], [2.109, 4.921, 3.506], [0.4, 9.516, 4.91], [12.078, 3.139, 7.243], [2.804, 1.754, 12.885], [8.881, 4.814, 8.799], [8.275, 1.263, 10.156], [1.002, 11.274, 13.03], [6.867, 9.265, 10.457], [7.421, 14.098, 1.64], [14.475, 2.891, 11.384], [4.009, 10.725, 5.983], [12.152, 7.077, 5.391], [10.091, 10.468, 9.844], [13.89, 3.072, 3.689], [4.255, 10.923, 8.285], [14.371, 14.665, 13.707], [1.181, 6.343, 11.011], [13.732, 6.35, 14.1], [10.893, 3.857, 3.311], [4.089, 1.423, 1.693], [4.533, 14.091, 6.49], [8.553, 10.638, 0.267], [13.63, 4.523, 8.318], [9.996, 5.916, 0.143], [5.419, 2.894, 4.565], [9.446, 12.728, 10.136], [1.385, 2.625, 3.464], [0.731, 9.083, 1.162], [6.246, 0.954, 13.335], [6.891, 8.84, 8.061], [13.563, 10.326, 8.037], [4.361, 9.746, 14.184], [2.854, 4.14, 8.431], [7.841, 2.747, 1.489], [8.212, 4.116, 12.691], [14.821, 12.679, 2.568], [5.226, 6.396, 0.274], [11.794, 5.063, 11.384], [3.463, 13.495, 0.277], [3.416, 11.259, 2.974], [8.052, 9.17, 3.925], [10.517, 1.515, 11.043], [11.475, 2.454, 14.477], [1.204, 14.426, 10.182], [6.828, 6.151, 3.207], [4.332, 4.005, 0.983]], "Te": [[5.432, 8.663, 4.974], [0.357, 5.585, 5.239], [10.605, 10.685, 6.58], [10.173, 6.232, 4.015], [10.049, 6.517, 10.307], [9.296, 1.449, 5.232], [2.474, 8.162, 12.499], [0.507, 1.327, 0.65], [5.136, 1.102, 9.774], [5.963, 14.086, 4.12], [7.826, 12.415, 5.253], [10.744, 9.223, 12.869], [6.401, 12.036, 0.356], [0.671, 4.676, 12.88], [5.871, 13.041, 8.347], [0.912, 10.313, 9.301], [13.446, 10.528, 0.57], [1.58, 14.13, 3.938], [12.943, 14.061, 6.275], [4.449, 6.205, 12.77], [0.725, 13.411, 6.451], [3.895, 1.892, 7.39], [9.198, 8.274, 7.165], [7.099, 7.082, 11.692], [7.501, 3.406, 5.91], [10.137, 12.898, 2.977], [13.941, 7.77, 3.534], [11.393, 10.563, 3.913], [12.375, 0.844, 8.37], [4.342, 8.948, 2.333], [11.646, 8.187, 0.42], [13.129, 1.004, 2.263], [11.653, 13.053, 0.549], [0.795, 3.38, 7.172], [8.816, 14.333, 7.05], [8.39, 12.796, 12.457], [7.866, 8.49, 1.541]]}}, "run_times": ["melt and quench on a learned NEP in LAMMPS, and an anneal on PET-MAD-S 1.6, 6 runs (100 atoms): 1,525 to 1,593 s each on 4 vCPUs (AMD EPYC).", "r²SCAN+rVV10 relaxation in VASP, 6 runs (100 atoms): 735 to 3,504 s each on 16 vCPUs (AMD EPYC, Intel Xeon).", "r²SCAN response to a field in VASP, with no result, 3 runs: 88 to 6,719 s each on 16 vCPUs (Intel Xeon).", "r²SCAN+rVV10 elastic constants in VASP, 6 runs (100 atoms): 988 to 3,037 s each on 16 vCPUs (AMD EPYC, Intel Xeon).", "HSE06 levels in VASP, 4 runs (100 atoms): 202 to 309 s each on 16 vCPUs (AMD EPYC, Intel Xeon).", "r²SCAN optical spectrum in VASP, 4 runs (100 atoms): 716 to 972 s each on 16 vCPUs (AMD EPYC, Intel Xeon).", "r²SCAN response to a field in VASP (100 atoms): 3,190 s on 16 vCPUs (AMD EPYC).", "r²SCAN+rVV10 force constants in VASP (100 atoms): 1,777 s on 16 vCPUs (AMD EPYC)."]}